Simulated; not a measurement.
{"formula": "Sr9CaSi6", "space_group": "I4/m", "property": "electric field gradients and quadrupole couplings", "method": {"name": "r²SCAN", "program": "dft", "known_error": "In our tests on 74 crystals, 83 quadrupole couplings of various elements lay typically 10% from the measured ones, and within 25% four times in five, though small ones can be far off."}, "notes": ["The gradients are for atoms at rest. Vzz is the tensor's principal value of largest size. A coupling is the size of eQVzz/h, for the isotope's tabulated quadrupole moment Q (Stone, IAEA, INDC(NDS)-0833, 2021). A site's number counts its element's sites in the structure's order."], "caution": "Some of these results are doubtful; see the notes after them.", "values": {"sites": {"Sr1": {"Vzz_1e21_V_per_m2": 9.99, "asymmetry": 0.0, "isotope": "87Sr", "quadrupole_coupling_size_MHz": 73.6, "highest_NQR_line_MHz": 12.3}, "Sr2": {"Vzz_1e21_V_per_m2": 4.33, "asymmetry": 0.23, "isotope": "87Sr", "quadrupole_coupling_size_MHz": 32.0, "highest_NQR_line_MHz": 5.3}, "Ca": {"Vzz_1e21_V_per_m2": 4.66, "asymmetry": 0.0, "Vzz_axis": "along c", "isotope": "43Ca", "quadrupole_coupling_size_MHz": 4.6, "highest_NQR_line_MHz": 0.986}, "Si1": {"Vzz_1e21_V_per_m2": 0.06, "asymmetry": 0.0}, "Si2": {"Vzz_1e21_V_per_m2": 3.05, "asymmetry": 0.0}}}, "structure": {"cell": {"a": 8.023, "c": 15.843}, "sites": [["Sr", "2a", 0, 0, 0], ["Sr", "16i", 0.1795, 0.3158, 0.3611], ["Ca", "2b", 0, 0, 0.5], ["Si", "4e", 0, 0, 0.2492], ["Si", "8h", 0.1121, 0.3945, 0]], "relaxed_in": "r²SCAN", "starting_structure": "a calculated one from the Materials Project"}, "ground_state": {"method": "r²SCAN", "program": "dft", "energy_above_hull_meV_per_atom": 7, "magnetic_order": "none"}, "notes_on_the_results": {"notes": ["At Sr1, Sr2, Si1 and Si2, a coarser mesh of k-points may change the gradient by up to a quarter, or by 0.04 × 10²¹ V/m² where it is small."]}, "run_times": {"this_property": ["r²SCAN single point with electric field gradients, 2 runs (16 atoms): 9 s (200 k-points) and 17 s (392 k-points) on 16 vCPUs (AMD EPYC)."]}}